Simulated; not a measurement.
{"conductor": "NiSi (MnP type)", "space_group": "Pnma", "grain_boundary": "asymmetric 104° boundary (2 -3 5)/(-1 0 -1)", "guest": "Ni in place of Si", "series": ["Ni in place of Si at the asymmetric 104° boundary (2 -3 5)/(-1 0 -1) of NiSi (MnP type)", "3.16 guests per nm² at the asymmetric 104° boundary (2 -3 5)/(-1 0 -1) of NiSi (MnP type)"], "method_of_the_energies": "Plane-wave PAW DFT in our DFT code, at 0 K, without vibrations or spin–orbit coupling. The periodic cell has 316 atoms, and two boundaries about 15 Å apart, which an inversion makes alike. r²SCAN relaxed its atoms (to 0.015 eV/Å, on a coarser mesh, and without the program's test for saddles) and its third vector. The energies are single points on a mesh of 16 k-points in the whole zone, in a single layer along the normal, with a Gaussian smearing of 0.15 eV extrapolated to none, and with the search for lower electronic states on. Those in PBEsol and RPBE are on r²SCAN's structures, scaled evenly to each method's own bulk volume. The plane waves fade out smoothly around 480 eV in r²SCAN, 450 eV in PBEsol and 450 eV in RPBE. The segregation energy is the mean cost of moving a guest to the boundary from the perfect crystal, so a negative one favours the boundary. In the perfect crystal the guest is the same antisite, which needn't be the way in which the crystal takes up that excess. That cell is fixed, and has 144 sites and 74 k-points. Any of the host's formula units that are gained or lost count at the bulk's energy. The clean boundary has the same cutoffs and k-points.", "method_of_the_resistance": "Landauer transmission at zero bias between two semi-infinite perfect crystals, from plane-wave PAW DFT in our DFT code, in r²SCAN, PBEsol and LAK (the meta-GGA of Lebeda, Aschebrock and Kümmel), all on one structure. The junction's potential comes from a slab of 479 atoms, with about 15 Å or more of each crystal, k-points that span 38 Å or more, a Gaussian smearing of 0.1 eV and no search for lower electronic states. Each crystal's potential comes from a bulk run of its own. The plane waves fade out smoothly around 480 eV in r²SCAN, 360 eV in PBEsol and 570 eV in LAK. The conductance per area, G, is averaged over the electrons' energies at 300 K, with the atoms at rest, and is summed over 38 inequivalent k-points in r²SCAN, on a fixed mesh of 12×6. With G₁ and G₂ the perfect crystals' ballistic conductances, the specific resistance is 1/G − (1/G₁ + 1/G₂)/2, a formula that takes the arriving electrons' directions to be randomised. 1 fΩ m² is 10⁻¹⁵ Ω m². The junction is one boundary of the periodic cell, cut midway to the next on each side, and not relaxed again. The program's second, refined self-consistent run was left out.", "structure_found_by": "The clean boundary is the lowest that r²SCAN relaxed after a search on learned potentials. Each of its repeats was given 4 guests. 4 independent searches, and one more from their best, made 6,537 trials on the learned PET-MAD-XS, many with annealing, that varied the guests' places and the host's atoms. The learned PET-MAD ranked the best, and another learned potential annealed the lowest again. r²SCAN relaxed 22 candidates, and this is the lowest that ended soundly, as the relaxation's mesh ranked them. No larger repeat was tried, and the search kept the boundary to a layer about 10 Å thick. The host could rebuild, so the added resistance includes any change of the host's own form, and the segregation energy any gain that the clean boundary's search had missed. A guest here is one more Ni atom and one Si atom fewer, on no fixed site.", "tests": "For three lone O and C atoms at such boundaries in Ru and Cu, finer meshes at the boundary changed the segregation energy by at most 0.025 eV (2.5%). A finer sum over k-points, with 15 Å of each crystal in place of 11, changed the added resistance by at most 3% of itself. Thicker grains weren't tested with a guest. Without one, grains about 1.7 times as thick changed the resistance by 7% in MoSi2, by 4% in Cu and by under 2% in seven other conductors. On 15 ordered grain boundaries in 11 conductors, 25 Å of each crystal in the slab changed the resistance by at most 0.5%. As a second code, SIESTA with TBtrans repeated 21 of our smaller general boundaries and faults in PBEsol, on the same structures and by the same formula. Of those, 9 had guests, and all were drawn at random. Our DFT code's whole resistance differed from SIESTA's by a median 0.9%, and by at most 19%.", "lab_check": "We found no usable measurement of what a known amount of an impurity adds to a boundary's resistance. On elemental metals' clean boundaries this method missed its lab check, as in earlier studies, since real polycrystals resisted up to several times as much. These energies haven't been compared with measurements.", "geometry": {"chosen": "At random, from the boundaries with unlike planes on the two sides that fit a small periodic cell, are turned by over 15° and lie over 10° from a symmetric one. It stands for a general boundary, but isn't a draw from a real film's.", "lower grain": {"plane": "(2 -3 5)", "along_x": "[1 -1 -1]"}, "upper grain": {"plane": "(-1 0 -1)", "along_x": "[1 -1 -1]"}, "disorientation_deg": 104, "that_smallest_equivalent_rotation's_axis_from_the_boundary's_normal_deg": 90, "largest_strain_of_either_grain_in_the_plane_percent": 0.02, "r²SCAN_lattice_constants_A": [5.111, 3.345, 5.569]}, "doubts": ["The added resistance includes any change of the host's own form, which wasn't told apart from the guests' effect.", "Some of these results are doubtful; see the notes after them."], "guests_per_nm2": 3.16, "Ni_atoms_beyond_the_formula's_per_nm2": 6.3, "segregation_energy_eV": {"r²SCAN": -1.64, "PBEsol": -1.62, "RPBE": -1.47}, "resistance": {"r²SCAN": {"specific_resistance_fOhm_m2": 1.81, "conductance_per_fOhm_m2": 0.2874, "perfect_crystal's_ballistic_conductance_per_fOhm_m2": {"lower grain": 0.578, "upper grain": 0.624}, "percent_of_channels_reflected": {"lower grain": 50.2, "upper grain": 53.9}, "percent_that_must_reflect_for_want_of_a_channel_at_the_same_wavevector_of_this_cell": {"lower grain": 2.0, "upper grain": 9.0}, "change_in_the_resistance_on_every_other_k_point_percent": -1.2}, "PBEsol": {"specific_resistance_fOhm_m2": 1.75, "conductance_per_fOhm_m2": 0.294, "perfect_crystal's_ballistic_conductance_per_fOhm_m2": {"lower grain": 0.584, "upper grain": 0.632}, "percent_of_channels_reflected": {"lower grain": 49.7, "upper grain": 53.5}, "percent_that_must_reflect_for_want_of_a_channel_at_the_same_wavevector_of_this_cell": {"lower grain": 2.0, "upper grain": 10.0}, "change_in_the_resistance_on_every_other_k_point_percent": -0.4}, "LAK": {"specific_resistance_fOhm_m2": 1.85, "conductance_per_fOhm_m2": 0.283, "perfect_crystal's_ballistic_conductance_per_fOhm_m2": {"lower grain": 0.574, "upper grain": 0.617}, "percent_of_channels_reflected": {"lower grain": 50.7, "upper grain": 54.1}, "percent_that_must_reflect_for_want_of_a_channel_at_the_same_wavevector_of_this_cell": {"lower grain": 2.0, "upper grain": 9.0}, "change_in_the_resistance_on_every_other_k_point_percent": -1.0}}, "its_range_across_methods_as_percent_of_their_mean": 5.5, "resistivity_that_one_such_boundary_across_a_line_every_10_nm_would_add_uOhm_cm": {"r²SCAN": 18.1, "PBEsol": 17.5, "LAK": 18.5}, "the_clean_boundary": {"r²SCAN_energy_J_m2": 0.93, "specific_resistance_fOhm_m2": {"r²SCAN": 1.94, "PBEsol": 1.85, "LAK": 2.01}}, "added_resistance": {"fOhm_m2": {"r²SCAN": -0.124, "PBEsol": -0.095, "LAK": -0.157}, "as_percent_of_the_clean": {"r²SCAN": -6.4, "PBEsol": -5.2, "LAK": -7.8}, "agreement": "Every method has the resistance fall.", "fOhm_m2_on_every_other_k_point": {"r²SCAN": -0.116, "PBEsol": -0.093, "LAK": -0.154}}, "the_boundary": {"about": "In r²SCAN, against the perfect crystal with as many atoms, so that the excess volume and the changes in pairs include the change of composition. An atom is disturbed if its dozen or so nearest neighbours lie, as a root mean square, over 0.23 Å from their places on either side, where one of the wrong element counts as missing. A guest's neighbours reach to 1.25 times its shortest bond to another element, allowing for the atoms' sizes.", "the_guest_in_the_bulk": {"sort": "in an atom's place", "neighbours_A": [["Si", 2.37], ["Si", 2.37], ["Ni", 2.41], ["Ni", 2.41], ["Ni", 2.43], ["Ni", 2.46], ["Ni", 2.54], ["Ni", 2.54], ["Si", 2.93]], "Voronoi_volume_A3": 12.7, "Bader_charge_e": -0.1}, "host's_atoms_gained_by_each_repeat": -2, "with_the_guests": {"repeat's_area_A2": 126.4, "excess_volume_A3_per_A2": -0.14, "disturbed_atoms_per_nm2": 57.0, "thickness_of_their_layer_A": 7.7, "change_in_pairs_within_2.52_A_per_nm2": {"Si–Si": 0.8, "Si–Ni": -15.0, "Ni–Ni": 20.6}, "shortest_distances_A": {"Si–Si": {"here": 2.48, "in_the_bulk": 2.65}, "Si–Ni": {"here": 2.15, "in_the_bulk": 2.26}, "Ni–Ni": {"here": 2.43, "in_the_bulk": 2.64}}, "roomiest_hole's_distance_to_its_atoms_A": {"here": 2.08, "in_the_bulk": 1.93}}, "clean": {"repeat's_area_A2": 126.4, "excess_volume_A3_per_A2": 0.2, "disturbed_atoms_per_nm2": 48.3, "thickness_of_their_layer_A": 6.7, "change_in_pairs_within_2.52_A_per_nm2": {"Si–Si": 1.6, "Si–Ni": -14.2, "Ni–Ni": 7.9}, "shortest_distances_A": {"Si–Si": {"here": 2.36, "in_the_bulk": 2.65}, "Si–Ni": {"here": 2.2, "in_the_bulk": 2.26}, "Ni–Ni": {"here": 2.42, "in_the_bulk": 2.64}}, "roomiest_hole's_distance_to_its_atoms_A": {"here": 2.14, "in_the_bulk": 1.93}}}, "structure": {"repeat_in_the_plane_A": [[8.2657, 0.0, 0.0], [-1.4951, 15.2944, 0.0]], "lower_crystal": {"fills_the_heights_below_A": -0.118, "vectors_A": [[8.2657, 0.0, 0.0], [-1.4951, 15.2944, 0.0], [-1.8056, -5.7854, 0.753]], "atoms_A": [["Ni", 1.685, 9.536, -0.972], ["Ni", 4.416, 11.541, -3.254], ["Ni", 5.537, 13.606, -2.041], ["Ni", 2.807, 11.601, 0.242], ["Si", 4.498, 9.167, -2.994], ["Si", 2.395, 11.559, -2.026], ["Si", 2.724, 13.975, -0.018], ["Si", 4.827, 11.583, -0.986]]}, "atoms_between_A": [["Si", 2.707, 13.981, -0.039], ["Si", 4.064, 1.313, 0.039], ["Ni", 6.872, 11.562, 0.154], ["Ni", 2.793, 11.615, 0.159], ["Si", 3.739, 9.514, 0.176], ["Ni", 4.837, 13.267, 0.483], ["Ni", 0.655, 13.217, 0.487], ["Si", 1.214, 0.027, 0.54], ["Si", 0.723, 10.838, 0.694], ["Si", 0.92, 8.184, 0.708], ["Ni", 5.082, 5.751, 1.011], ["Ni", 1.008, 5.808, 1.04], ["Si", 1.953, 3.697, 1.079], ["Si", 6.156, 9.511, 1.211], ["Ni", 7.116, 7.414, 1.252], ["Ni", 3.035, 7.483, 1.283], ["Si", 7.38, 2.401, 1.551], ["Si", 7.207, 5.039, 1.569], ["Si", 6.901, 13.229, 1.7], ["Ni", 3.289, -0.01, 1.743], ["Ni", 7.475, 0.043, 1.763], ["Ni", 5.323, 1.632, 2.091], ["Si", 4.375, 3.736, 2.117], ["Ni", 1.225, 1.686, 2.118], ["Si", 4.035, 11.933, 2.169], ["Si", 3.935, 14.574, 2.276], ["Ni", -0.058, 9.481, 2.395], ["Ni", 4.122, 9.563, 2.42], ["Si", 5.077, 7.45, 2.484], ["Ni", 1.97, 11.173, 2.658], ["Ni", 6.155, 11.208, 2.694], ["Si", 1.046, 13.308, 2.786], ["Si", 2.077, 8.805, 2.988], ["Si", 2.264, 6.131, 3.012], ["Ni", 6.434, 3.687, 3.282], ["Si", 3.29, 1.646, 3.295], ["Ni", 2.363, 3.751, 3.366], ["Si", 7.504, 7.455, 3.505], ["Ni", 0.192, 5.353, 3.55], ["Ni", 4.361, 5.416, 3.625], ["Si", -0.068, 11.193, 3.826], ["Si", 0.431, 0.402, 3.867], ["Ni", 3.118, 13.231, 3.92], ["Si", 0.297, 3.008, 3.93], ["Ni", -0.956, 13.32, 3.98], ["Ni", 5.164, 14.88, 4.36], ["Ni", 1.043, 14.947, 4.401], ["Si", 5.34, 9.877, 4.409], ["Si", 5.238, 12.522, 4.42], ["Si", 5.685, 1.727, 4.429], ["Ni", 1.307, 7.474, 4.646], ["Ni", 5.488, 7.496, 4.708], ["Si", 6.398, 5.341, 4.793], ["Si", 2.287, 11.197, 4.935], ["Ni", -0.794, 9.19, 4.951], ["Ni", 3.297, 9.115, 5.016], ["Si", 3.401, 6.774, 5.307], ["Si", 3.218, 14.894, 5.462], ["Si", 3.607, 4.139, 5.477], ["Ni", 3.608, 1.808, 5.545], ["Ni", 7.698, 1.662, 5.622], ["Si", 0.606, 5.403, 5.809], ["Ni", 1.518, 3.313, 5.978], ["Ni", 0.202, 11.269, 6.048], ["Ni", 4.341, 11.208, 6.061], ["Si", 0.289, 13.553, 6.119], ["Ni", 5.665, 3.299, 6.147], ["Si", 1.269, 9.204, 6.194], ["Si", 1.475, 0.966, 6.217], ["Ni", 6.441, 12.879, 6.352], ["Ni", 2.489, 12.857, 6.408], ["Si", 6.765, 7.865, 6.648], ["Si", 6.407, 10.422, 6.695], ["Ni", 6.76, 5.584, 6.954], ["Ni", 0.673, 7.209, 7.04], ["Ni", 1.757, 15.136, 7.042], ["Ni", 2.675, 5.569, 7.094], ["Si", 5.925, 15.078, 7.135], ["Si", 7.8, 3.41, 7.159], ["Ni", 4.691, 7.15, 7.161], ["Si", 3.703, 9.388, 7.399], ["Si", 4.638, 12.77, 7.668], ["Si", 4.568, 1.657, 7.681], ["Si", 4.758, 4.862, 7.761], ["Ni", 2.383, 1.898, 8.085], ["Ni", 6.694, 1.772, 8.118], ["Si", 0.683, 10.955, 8.224], ["Ni", -0.348, 14.577, 8.229], ["Ni", 0.576, 5.04, 8.246], ["Ni", 3.936, 14.827, 8.326], ["Ni", 5.765, 8.954, 8.427], ["Ni", 2.892, 11.428, 8.454], ["Ni", 1.676, 8.994, 8.455], ["Ni", 6.846, 11.697, 8.537], ["Si", 1.973, 13.561, 8.554], ["Si", 2.454, 3.97, 8.835], ["Si", -0.361, 7.72, 8.851], ["Ni", 6.573, 4.21, 9.069], ["Si", 3.863, 7.53, 9.212], ["Ni", 0.386, 2.908, 9.519], ["Ni", 4.481, 3.017, 9.535], ["Ni", 1.741, 6.763, 9.569], ["Ni", 6.014, 6.605, 9.585], ["Ni", 3.526, 0.317, 9.76], ["Ni", 7.553, 0.219, 9.795], ["Ni", -0.562, 9.707, 9.876], ["Ni", 4.732, 12.643, 9.918], ["Si", 1.393, 0.986, 9.921], ["Ni", 3.551, 9.609, 9.922], ["Ni", 0.625, 12.504, 9.933], ["Ni", 3.865, 5.386, 9.964], ["Si", 6.87, 13.447, 10.028], ["Si", 5.586, 10.54, 10.084], ["Si", -0.326, 5.607, 10.294], ["Si", 6.618, 2.292, 10.391], ["Si", 4.005, 14.741, 10.615], ["Si", 2.712, 11.666, 10.7], ["Si", 1.383, 8.684, 10.71], ["Ni", 1.578, 4.676, 10.828], ["Si", 5.609, 4.668, 11.19], ["Si", 6.989, 7.901, 11.262], ["Si", 1.605, 13.97, 11.368], ["Si", 4.368, 1.714, 11.384], ["Si", 0.332, 10.933, 11.496], ["Si", 1.426, 2.769, 11.843], ["Si", 2.886, 6.088, 11.913], ["Si", 4.383, 9.05, 11.943], ["Si", -1.295, 15.202, 11.969], ["Ni", 7.654, 3.831, 12.006], ["Si", 5.686, 12.206, 12.044], ["Ni", 5.022, 6.851, 12.05], ["Ni", 0.753, 6.886, 12.061], ["Ni", 3.594, 3.788, 12.102], ["Ni", 2.342, 0.736, 12.126], ["Ni", 6.479, 10.037, 12.164], ["Ni", 6.427, 0.842, 12.201], ["Ni", -0.469, 13.079, 12.21], ["Ni", 3.625, 13.125, 12.229], ["Ni", 2.324, 10.016, 12.261], ["Ni", 3.0, 7.788, 13.45], ["Ni", 1.623, 4.699, 13.48], ["Ni", 5.724, 4.718, 13.502], ["Ni", 4.394, 10.876, 13.53], ["Ni", 7.093, 7.806, 13.531], ["Ni", 0.311, 1.69, 13.563], ["Ni", 5.762, 13.995, 13.6], ["Ni", 1.571, 13.989, 13.646], ["Ni", 4.393, 1.731, 13.65], ["Si", -0.445, 5.613, 13.671], ["Ni", 0.188, 10.908, 13.675], ["Si", 0.936, 8.693, 13.682], ["Si", 2.322, 11.821, 13.751], ["Si", 6.537, 2.609, 13.773], ["Si", 3.69, 14.881, 13.816], ["Si", 5.018, 6.86, 14.276], ["Si", 3.657, 3.867, 14.346], ["Si", 6.39, 9.959, 14.394], ["Si", 2.346, 0.811, 14.43], ["Si", -0.494, 13.067, 14.457]], "upper_crystal": {"fills_the_heights_above_A": 14.732, "vectors_A": [[-1.3541, -3.0589, 0.0], [6.9116, -3.0589, 0.0], [-3.16, 1.3985, 3.7652]], "atoms_A": [["Ni", -3.662, 14.422, 15.874], ["Ni", -0.931, 11.384, 15.932], ["Ni", 0.19, 10.888, 13.589], ["Ni", -2.54, 13.925, 13.532], ["Si", -0.849, 13.177, 17.51], ["Si", -2.952, 12.279, 15.091], ["Si", -2.622, 12.133, 11.954], ["Si", -0.519, 13.031, 14.373]]}}, "notes_on_the_results": {"doubts": ["Fewer than two of the independent searches ended on a form that r²SCAN puts within 0.03 J/m² of this one, so a lower one may well exist.", "In r²SCAN, PBEsol and LAK: a crystal's potential in the slab strays from its bulk's by over 0.15 eV somewhere, so the slab may be too short."]}, "run_times": ["search for the boundary's low forms, on the learned potentials PET-MAD-XS and PET-MAD, 5 runs: 7,977 to 8,020 s each on 32 vCPUs (AMD EPYC, Intel Xeon).", "anneals by molecular dynamics, and relaxations with a learned potential, and not DFT, 3 runs (312 to 320 atoms): 698 to 752 s each on one shared H100.", "r²SCAN relaxation of a form of the boundary, in our DFT code, 22 runs (312 to 320 atoms): 13 to 26 s each on one H100.", "r²SCAN relaxation of the guest in the perfect crystal, in our DFT code (144 atoms): 11 s on one H100.", "r²SCAN single point of the perfect supercell, in our DFT code, 2 runs (144 atoms): 9 to 43 s each on one H100.", "r²SCAN single point of the guest in the perfect crystal, in our DFT code (144 atoms): 62 s on one H100.", "PBEsol relaxation of the bulk, in our DFT code (8 atoms): 23 s on 16 vCPUs (AMD EPYC).", "PBEsol single point of the guest in the perfect crystal, in our DFT code (144 atoms): 40 s on one H100.", "PBEsol single point of the perfect supercell, in our DFT code (144 atoms): 31 s on one H100.", "RPBE relaxation of the bulk, in our DFT code (8 atoms): 23 s on 16 vCPUs (AMD EPYC).", "RPBE single point of the guest in the perfect crystal, in our DFT code (144 atoms): 39 s on one H100.", "RPBE single point of the perfect supercell, in our DFT code (144 atoms): 28 s on one H100.", "r²SCAN single point of the bicrystal with its guests, in our DFT code (316 atoms): 72 s on one H100.", "r²SCAN single points of the grains' perfect crystals, in our DFT code (8 atoms): 15 s on one H200.", "PBEsol single point of the bicrystal with its guests, in our DFT code (316 atoms): 30 s on one H100.", "PBEsol single points of the grains' perfect crystals, in our DFT code (8 atoms): 13 s on one H200.", "RPBE single point of the bicrystal with its guests, in our DFT code (316 atoms): 31 s on one H100.", "RPBE single points of the grains' perfect crystals, in our DFT code (8 atoms): 17 s on one H200.", "r²SCAN single point of the bicrystal, in our DFT code (320 atoms): 67 s on one H200.", "PBEsol single point of the bicrystal, in our DFT code (320 atoms): 29 s on one H200.", "RPBE single point of the bicrystal, in our DFT code (320 atoms): 28 s on one H200.", "r²SCAN transmission in our DFT code, 2 runs (479 to 481 atoms): 241 to 297 s each on one H100.", "PBEsol transmission in our DFT code, 2 runs (479 to 481 atoms): 199 to 227 s each on one H100.", "LAK transmission in our DFT code, 2 runs (479 to 481 atoms): 511 to 554 s each on one H100."]}